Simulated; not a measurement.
{"subject": "InAs with Pb on 3.12% of the In sites (5.6×10²⁰ cm⁻³)", "series": ["Dopants on 3.12% of the In sites of InAs (5.6×10²⁰ cm⁻³)", "Pb on In in InAs"], "host": {"name": "InAs", "space_group": "F-43m", "conventional_vectors_ang": {"a": [6.082, 0.0, 0.0], "b": [0.0, 6.082, 0.0], "c": [0.0, 0.0, 6.082]}, "about": "Its lattice was relaxed beforehand in our DFT code, with r²SCAN+rVV10.", "conduction_edge_at": "Γ", "valence_edge_at": "Γ"}, "cell": {"about": "One neutral dopant in a periodic cell with the undoped lattice, so the dopants form an ordered array, all of them substitutional, with no pairs, clusters or compensating defects. It doesn't show whether so much can be dissolved, or how much of it would be active in a real sample. In particular, one neutral dopant can't form a negative DX centre by taking another's electron.", "formula": "In31As32Pb", "nearest_dopants_apart_ang": 12.2, "vectors_ang": [[12.165, 0.0, 0.0], [0.0, 12.165, 0.0], [0.0, 0.0, 12.165]]}, "structure": {"method": "r²SCAN in VASP 6.6.1 (our patched build), on a k-mesh of 3×3×3, through Γ, with our own optimiser. PBEsol first relaxed 6 starts with no symmetry in a cell of 64 atoms: the dopant on its site, with its neighbours moved out or in, with a bond broken in either of two ways, and shaken. r²SCAN then relaxed the lowest few there, each with the symmetry that it nearly had, and the best once more with no symmetry and a bond stretched. A form with less symmetry is taken only if it's lower by about 0.03 eV. In r²SCAN, a dopant whose valence differs from the replaced atom's began with a moment, and unless one is given lost it, or was lower without it. A hybrid's own relaxation, which wasn't run, might trap a carrier that this leaves free.", "site": "In site, beside 4 As", "point_group": "-43m", "keeps_the_site's_symmetry": true, "dopant's_move_ang": 0.0, "bonds_ang": ["As 2.767", "As 2.767", "As 2.767", "As 2.767"], "the_replaced_atom's_bonds_ang": ["As 2.634", "As 2.634", "As 2.634", "As 2.634"], "atoms_near_the_dopant_ang": ["Pb 0.000 0.000 0.000", "As 1.598 1.598 1.598", "As 1.598 -1.598 -1.598", "As -1.598 1.598 -1.598", "As -1.598 -1.598 1.598"]}, "lattice_strain": {"method": "r²SCAN in VASP 6.6.1 (our patched build): the doped cell's stress, less the undoped cell's and corrected for the plane waves' cutoff and the forces left on its atoms, over the host's stiffness. This is the strain that would free the cell, to first order, averaged over the dopant's orientations. It includes the free carriers' own effect. The bands below are at the undoped lattice, and the gap's further change is the undoped host's under this strain, in r²SCAN.", "known_error": "Against measured lattices, for 17 dopants in Si, Ge, diamond, GaAs, GaSb and two oxides, the median error in the strain over the dopants' density was 0.25 Å³, or 9%, with every sign right, which passed our check. In those oxides, Nb's in SrTiO₃ was 1% too large, and Sn's in In₂O₃ 37% too small. It has no layered host.", "mean_linear_strain_percent": 0.249, "linear_strain_over_the_dopants'_density_ang3": 4.48, "gap's_further_change_eV": -0.041}, "bands": {"method": "Each method is a self-consistent run in VASP 6.6.1 (our patched build) on the structure above, with a Gaussian smearing of 0.08 eV and no spin–orbit coupling. Our own script unfolds its orbitals by projecting them on the host's Bloch states. A doped cell's band edge is where most of the weight of the host's edge state has gone, so the dopant's own states may lie in the gap beyond it. Where the dopant splits degenerate states, an edge or valley is the mean of those that fold onto one k-point of the cell. Changes are from the same cell with no dopant, and an edge's own shift is against the mean potential at the cores of the host's atoms beyond the dopant's neighbours. A share on an atom is that of the weight within all the atoms' spheres. Carriers count as free where over half of their orbital (or 35%, if that gives a whole number of them) lies on the host's few states nearest the edge, or nearly all on its nearest dozen, and the edge itself holds some. Two filled orbitals that share one such state evenly count as one. The plane waves reach 330 eV, with the PAW files As_GW, In_d_GW and Pb_d_GW.", "known_error": "Which of a dopant's carriers are bound, and its own levels, weren't checked against measurements, and one dopant in a cell can't be a mixture of charge states. Mo on 6.25% of In₂O₃'s In sites has no free electrons here in HSE06, though measured Mo-doped films have 2 to 5×10²⁰ cm⁻³. In our tests on F in ZnO and Al in Si, a cutoff of 620 eV with finer grids moved the meta-GGAs' change of gap, Fermi level and mass by at most 1%. For Al in 54 atoms of Si, a finer k-mesh moved HSE06's by 3%, 1% and under 1%. The array's shape matters. For 147 dopants in two shapes of cell, scaled to one concentration, r²SCAN's change of gap differed by a median of 0.012 eV (28% of it), and for one in ten by over 0.04 eV, or more than its own size. ", "r²SCAN, a meta-GGA": {"k_mesh": "6×6×6, shifted off Γ", "spin": "It was started with a moment, and the array's moments are all parallel. An edge's level is the two spins' mean.", "outcome": "The dopant mixes so strongly with the host's conduction band that its electrons are neither clearly free nor clearly bound, so they are given no number, Fermi level or mass.", "moment_bohr_magnetons": {"in_the_dopant's_sphere": 0.01, "in_its_neighbours'": 0.04}, "gap_change_eV": -0.132, "conduction_edge": {"shift_eV": -0.148, "weight_kept_percent": 88, "on_the_dopant_percent": 5.1, "split_in_the_majority_spin_between": [{"shift_eV": -0.154, "weight_percent": 88}, {"shift_eV": 0.578, "weight_percent": 11}], "minority_spin_over_majority_eV": 0.011}, "valence_edge": {"shift_eV": -0.016, "weight_kept_percent": 100, "on_the_dopant_percent": 0.6, "minority_spin_over_majority_eV": 0.002}, "conduction_band_at_the_level_that_one_electron_for_each_dopant_would_reach": {"slope_over_the_undoped_band's": 0.94, "at_each_pair_of_k_points": [0.92, 0.93, 0.91, 0.98], "with_only_the_seven_nearest_put_down_to_the_array": 0.91, "with_the_array's_own_slowing": 0.82, "weight_kept_percent": 61, "on_the_dopant_percent": 2.2, "mostly_in_its_shell": "s", "on_the_replaced_atom_when_undoped_percent": 2.0}, "notes": ["The conduction edge has fallen below the valence edge, so the gap is inverted."]}, "TASK, a meta-GGA made for band gaps": {"k_mesh": "6×6×6, shifted off Γ", "spin": "It was started with a moment, and the array's moments are all parallel. An edge's level is the two spins' mean.", "outcome": "The dopant mixes so strongly with the host's conduction band that its electrons are neither clearly free nor clearly bound, so they are given no number, Fermi level or mass.", "moment_bohr_magnetons": {"cell": 0.82, "in_its_neighbours'": 0.33}, "conduction_edge": {"note": "It isn't well defined, since the dopant spreads its weight over levels that lie well apart.", "split_in_the_majority_spin_between": [{"shift_eV": -0.326, "weight_percent": 66}, {"shift_eV": 0.373, "weight_percent": 32}]}, "valence_edge": {"shift_eV": -0.009, "weight_kept_percent": 100, "on_the_dopant_percent": 0.7, "minority_spin_over_majority_eV": 0.021}}, "LAK, a meta-GGA made for gaps and bonding": {"k_mesh": "6×6×6, shifted off Γ", "spin": "It was started with a moment, and the array's moments are all parallel. An edge's level is the two spins' mean.", "outcome": "The dopant mixes so strongly with the host's conduction band that its electrons are neither clearly free nor clearly bound, so they are given no number, Fermi level or mass.", "moment_bohr_magnetons": {"cell": 0.92, "in_the_dopant's_sphere": 0.11, "in_its_neighbours'": 0.36}, "conduction_edge": {"note": "It isn't well defined, since the dopant spreads its weight over levels that lie well apart.", "split_in_the_majority_spin_between": [{"shift_eV": -0.3, "weight_percent": 66}, {"shift_eV": 0.346, "weight_percent": 31}]}, "valence_edge": {"shift_eV": -0.008, "weight_kept_percent": 99, "on_the_dopant_percent": 0.8, "minority_spin_over_majority_eV": 0.019}, "gap_between_the_cell's_filled_and_empty_bands_at_the_k_points_run_eV": -0.539, "notes": ["The cell's own gap is negative, as its filled and empty bands overlap."]}, "no_result": {"HSE06": "It wasn't run in this cell."}}, "run_times": ["PBEsol relaxation of a doped cell in VASP, 6 runs (64 atoms): 234 to 502 s each on 8 vCPUs (AMD EPYC, Intel Xeon).", "r²SCAN relaxation of a doped cell in VASP, 2 runs (64 atoms): 849 to 5,553 s each on 32 vCPUs (AMD EPYC, Intel Xeon).", "r²SCAN stress of the doped cell in VASP (64 atoms): 4,596 s on 32 vCPUs (AMD EPYC).", "r²SCAN stress of the undoped cell in VASP (64 atoms): 1,193 s on 32 vCPUs (AMD EPYC).", "r²SCAN bands of the doped cell in VASP (64 atoms): 1,474 s on 32 vCPUs (AMD EPYC).", "r²SCAN bands of the undoped cell in VASP (64 atoms): 890 s on 32 vCPUs (AMD EPYC).", "r²SCAN bands of the undoped cell with carriers in a uniform background in VASP (64 atoms): 1,893 s on 32 vCPUs (AMD EPYC).", "TASK bands of the doped cell in VASP (64 atoms): 2,213 s on 32 vCPUs (Intel Xeon).", "TASK bands of the undoped cell in VASP (64 atoms): 1,323 s on 32 vCPUs (AMD EPYC).", "LAK bands of the doped cell in VASP (64 atoms): 1,741 s on 32 vCPUs (Intel Xeon).", "LAK bands of the undoped cell in VASP (64 atoms): 1,472 s on 32 vCPUs (AMD EPYC)."]}